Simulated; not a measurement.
{"material": "Al0.67Sc0.33N with B on 8.33% of the cation sites, as a (0001) film at +2% biaxial strain", "series": ["Wurtzites with 4 B on cation sites, in a cell of 48 formula units, as a film at +2% strain: the host changes", "Al0.67Sc0.33N with 4 B on cation sites, in a cell of 48 formula units, as a film: the strain changes", "Al0.67Sc0.33N with 4 X on cation sites, in a cell of 48 formula units, as a film at +2% strain: the element X changes", "Al0.67Sc0.33N with n B on cation sites, in a cell of 48 formula units, as a film at +2% strain: the number n changes"], "method": "Plane-wave PAW DFT in our DFT code, with static nuclei, in a neutral periodic cell of 48 formula units, Al28Sc16B4N48. Structures were searched with the learned potential PET-MAD, which also proposed the steps, and relaxed on r²SCAN+rVV10's forces at the k-point (¼, ¼, ¼). Values in r²SCAN, PBEsol and LDA are each relaxed again in that functional, on its own lattice, and HSE06's are single points on the r²SCAN+rVV10 structures. Energies, gaps and charges are taken on four k-points that include Γ, after a search for lower electronic states, which also tries spin in the main method, and in the others if the gap is narrow. A gap is between the last filled and the first empty level there, a defect's included. The smooth cutoff is centred at 570 eV, or 510 eV in HSE06. The film is a bulk cell with no surfaces, whose plane is held at this strain from the same composition's stress-free wurtzite phase (positive is tensile). Its height is free. The cations are in one fixed quasi-random arrangement. Coordinations are Hoppe's effective ones, with their weighted bond lengths. The dopants' and vacancies' sites aren't searched again in the reversed state, so it can differ in energy.", "known_errors": ["The checks against measurements give mean differences, for r²SCAN+rVV10 unless another method is named. Our marks were set beforehand. A value's is in brackets, and changes between compositions or stresses have to be within 50% of their size, with 80% going the right way.", "The polarisation, against the remanent one of AlScN, AlBN, AlYN, AlGdN, GaScN and ZnMgO films: 7% off on 15 values (mark 10%); the changes are 37% off; 6 of 6 go the right way. This met our marks.", "The steepest slope of a uniform reversal's energy against its polarisation, in stress-free cells, against alloy films' coercive fields: 4.0 times as large on 9 values (mark 50%). This missed our marks. In clamped AlScN it's 6 times. Films switch by nuclei and moving walls.", "That slope's relative changes, against those of coercive fields: the changes are 39% off; 12 of 14 go the right way. This met our marks.", "Barriers have no measured values. Other dopants weren't checked, nor the effects of vacancies.", "VASP's r²SCAN+rVV10 differs by 1% on 6 barriers (of 228 meV per formula unit on average).", "In undoped crystals, on 24 barriers (of 409 meV per formula unit on average), the differences from the RPA are 3% for r²SCAN+rVV10, 4% for r²SCAN, 8% for PBEsol, 4% for LDA and 2% for HSE06.", "The free path is searched twice, the second time harder, and the lower sound one is kept. ", "Our DFT code warns that the Berry phases' mesh is coarse, but 2×2×4 k-points changed 7 polarisations by 0.2% at most.", "Another quasi-random arrangement of the dopants changed 12 uniform barriers by 4% on average, and 19 meV per formula unit at most."], "starting_state": {"r²SCAN+rVV10": {"a_A": 3.31, "c_A": 4.788, "c_over_a": 1.446, "mean_u": 0.4142, "least_and_most_buckling_of_a_column_A": [-0.08, 0.74], "volume_per_cation_site_A3": 22.71, "by_element": {"Al": {"coordination": 4.0, "bond_A": 1.916, "bader_charge_e": 2.49}, "Sc": {"coordination": 4.2, "bond_A": 2.11, "bader_charge_e": 1.9}, "B": {"coordination": 2.9, "bond_A": 1.516, "bader_charge_e": 2.24}, "N": {"coordination": 3.2, "bond_A": 1.858, "bader_charge_e": -2.27}}, "mean_stress_in_the_plane_GPa": 5.4}, "gap_eV": {"r²SCAN+rVV10": 2.59, "HSE06": 3.44}}, "uniform_reversal": {"by the layered hexagonal structure": {"motion": "Each buckled layer flattens, and buckles the other way.", "no_band_to_a_reversed_state": "In r²SCAN+rVV10 the reversed state had 4 of its 24 columns turn back. It ended with a mean buckling of 0.24 Å the reversed way, 2 columns flat, and its atoms 0.21 Å rms sideways from their sites."}}, "run_times": ["one route's r²SCAN+rVV10 relaxations and elastic bands in our DFT code, with starts and steps from PET-MAD (96 atoms): 295 s on 8 vCPUs (AMD EPYC).", "r²SCAN+rVV10 single points in our DFT code, with a search for lower electronic states and Bader charges (96 atoms): 328 s on 16 vCPUs (Intel Xeon).", "the phases, bands and saddle relaxed again in r²SCAN, in our DFT code, with steps from PET-MAD (96 atoms): 126 s on 8 vCPUs (AMD EPYC).", "r²SCAN single points in our DFT code, with a search for lower electronic states (96 atoms): 141 s on 16 vCPUs (Intel Xeon).", "the phases, bands and saddle relaxed again in PBEsol, in our DFT code, with steps from PET-MAD (96 atoms): 91 s on 8 vCPUs (AMD EPYC).", "PBEsol single points in our DFT code, with a search for lower electronic states (96 atoms): 45 s on 16 vCPUs (Intel Xeon).", "the phases, bands and saddle relaxed again in LDA, in our DFT code, with steps from PET-MAD (96 atoms): 107 s on 8 vCPUs (AMD EPYC).", "LDA single points in our DFT code, with a search for lower electronic states (96 atoms): 90 s on 16 vCPUs (Intel Xeon).", "HSE06 single points in our DFT code, with a search for lower electronic states (96 atoms): 25 s on one H100."]}